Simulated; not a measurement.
{"formula": "C18H22N4O4", "space_group": "P-1", "property": "band gap", "method": {"name": "HSE06, without phonons or spin–orbit coupling, but for the values that name the coupling", "program": "dft", "known_error": ""}, "notes": ["Coordinates of k are in the reciprocal axes of the conventional cell."], "values": {"band_gap_eV": 3.2, "gap_type": "indirect, but nearly direct", "valence_top_at": "Γ", "conduction_bottom_at": "zone-boundary point k = (0, 0.5, 0)", "least_direct_gap_eV": 3.21, "least_direct_gap_at": "zone-boundary point k = (0, 0.5, 0)", "band_gap_with_spin_orbit_eV": 3.2}, "structure": {"cell": {"a": 5.77, "b": 8.569, "c": 8.839, "alpha": 75.34, "beta": 87.23, "gamma": 78.41}, "sites": [["C", "2i", 0.0157, 0.4474, 0.4412], ["C", "2i", 0.0771, 0.2004, 0.9547], ["C", "2i", 0.1062, 0.6922, -0.0025], ["C", "2i", 0.1484, 0.8272, 0.2425], ["C", "2i", 0.2576, 0.3341, 0.4519], ["C", "2i", 0.2872, 0.2365, 0.329], ["C", "2i", 0.3202, 0.652, 0.0786], ["C", "2i", 0.3435, 0.7226, 0.2011], ["C", "2i", 0.4715, 0.8686, 0.6769], ["H", "2i", 0.0106, 0.4724, 0.6775], ["H", "2i", 0.0885, 0.6426, 0.8987], ["H", "2i", 0.1226, 0.6265, 0.5422], ["H", "2i", 0.1569, 0.882, 0.3397], ["H", "2i", 0.1567, 0.1567, 0.3458], ["H", "2i", 0.2464, 0.1624, 0.015], ["H", "2i", 0.2529, 0.3192, 0.2121], ["H", "2i", 0.2809, 0.2484, 0.5676], ["H", "2i", 0.2905, 1.0149, 0.7968], ["H", "2i", 0.3976, 0.4061, 0.4391], ["H", "2i", 0.5096, 0.6943, 0.2634], ["O", "2i", 0.307, 0.8816, 0.59], ["O", "2i", 0.4569, 0.9446, 0.7914], ["N", "2i", 0.0573, 0.1355, 0.8339], ["N", "2i", 0.4779, 0.4548, 0.959]], "relaxed_in": "r²SCAN+rVV10", "starting_structure": "a measured one from the Crystallography Open Database"}, "ground_state": {"method": "r²SCAN+rVV10", "program": "dft", "energy_above_hull_meV_per_atom": 196, "band_gap_eV": 1.99, "magnetic_order": "none"}, "notes_on_the_results": {"notes": ["Spin–orbit coupling doesn't change the gap in r²SCAN on this structure, and so is taken not to change HSE06's."]}, "run_times": {"this_property": ["HSE06 single point with band energies (48 atoms, 24 k-points, bands at 5 k-points): 28 s on 16 vCPUs (AMD EPYC).", "r²SCAN single point, 2 runs (48 atoms): 5 s (24 k-points) and 15 s (112 k-points) on 16 vCPUs (AMD EPYC).", "r²SCAN single point with band energies, 3 runs (48 atoms, 24 k-points): from 8 s (bands at 15 k-points) to 18 s (bands at 117 k-points) on 16 vCPUs (AMD EPYC), summing to 36 s.", "r²SCAN+SOC single point with band energies (48 atoms, 24 k-points, with a search for the band edges over many further k-points): 21 s on 16 vCPUs (AMD EPYC).", "Together these used 28 vCPU-minutes.", "Of these, the runs added for a study of the band edges with spin–orbit coupling (methods run: r²SCAN, r²SCAN+SOC) used 21 vCPU-minutes.", "A calculation may also rest on runs that weren't added for it."]}}